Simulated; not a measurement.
{"formula": "Zr4AuInC2", "space_group": "P-6m2", "property": "orbital make-up of the electronic states", "method": {"name": "r²SCAN, with Löwdin's projections of the states", "program": "our DFT code", "known_error": "In our tests on 61 crystals, our DFT code and VASP agreed within 0.05 eV on a centre and 1 point on a share nine times in ten, but another choice of orbitals often changes a share by 10 to 60% of itself, and typically moves a centre by 0.1 eV, or by 0.3 for an early metal's d and 0.7 for a metal's p."}, "notes": ["Our DFT code projects the states on free atoms' orbitals, made orthogonal by Löwdin's method, and our own script averages over energy, so counts and shares are approximate.", "A shell's centre is the mean energy of the middle 80% of its filled states, over all its element's atoms, and its marks are the means around their 10% and 90% points. Its count includes its share of the bonds, so a formally empty shell has one too.", "Energies are from the Fermi level, and states are counted down to −12 eV, or −17 for Zr 4d, In 5s, In 5p and C 2p. A shell may have gaps between its marks, so its centre is a mean and needn't be a level. Weight in a distant band can pull a mark far out, and the centre too.", "Densities of states are of both spins, and are converged to about 5%, except beside narrow peaks and in dips. Those at the Fermi level are averaged over about 0.1 eV, so beside a steep edge they take in its tail.", "The rest of the states lies in shells that aren't named, such as most elements' outer s, or in no orbital, as between the atoms. Most metals' empty p shells aren't projected on, so their neighbours' counts and shares take in part of that weight.", "These states are calculated without spin–orbit coupling, which would split Au 5d and In 5p."], "caution": "The crystal's structure or ground state is in some doubt; see the notes after the results.", "values": {"filled_shells": {"Zr 4d": {"electrons_per_atom": 2.9, "centre_eV": -2.54, "lower_mark_eV": null, "upper_mark_eV": -0.4}, "Au 5d": {"electrons_per_atom": 9.6, "centre_eV": -4.78, "lower_mark_eV": -5.5, "upper_mark_eV": -3.4}, "In 5s": {"electrons_per_atom": 1.2, "centre_eV": -5.21, "lower_mark_eV": -7.7, "upper_mark_eV": -2.2}, "In 5p": {"electrons_per_atom": 2.2, "centre_eV": -2.23, "lower_mark_eV": null, "upper_mark_eV": -0.7}, "C 2p": {"electrons_per_atom": 3.3, "centre_eV": -3.22, "lower_mark_eV": -4.4, "upper_mark_eV": -2.3}}, "states_at_the_fermi_level_per_eV_per_atom": 0.5, "mean_states_per_eV_per_atom_in_ranges_from_the_fermi_level": {"−1.5 to 0 eV": 0.57, "−0.3 to 0 eV": 0.53, "0 to 0.3 eV": 0.53, "0 to 1.5 eV": 0.42}, "shares_at_the_fermi_level_percent": {"Zr 4d": 68, "In 5p": 6, "C 2p": 5, "Au 5d": 2, "In 5s": 1, "the rest": 18}, "states_at_the_fermi_level_per_eV_per_atom_of_its_element": {"Zr 4d": 0.68, "Au 5d": 0.087, "In 5s": 0.031, "In 5p": 0.22, "C 2p": 0.11}}, "structure": {"cell": {"a": 3.35, "c": 14.584}, "sites": [["Zr", "2g", 0, 0, 0.3274], ["Zr", "2h", "1/3", "2/3", 0.1541], ["Au", "1a", 0, 0, 0], ["In", "1d", "1/3", "2/3", 0.5], ["C", "2i", "2/3", "1/3", 0.2426]], "relaxed_in": "r²SCAN", "starting_structure": "a calculated one from the Open Quantum Materials Database"}, "ground_state": {"method": "r²SCAN", "program": "our DFT code", "energy_above_hull_meV_per_atom": 51, "magnetic_order": "ferromagnetic", "kind_of_order_is_decided_in_this_method": false}, "notes_on_the_results": {"notes": ["Part of Zr 4d lies far down, among the s bands, which pull its lower mark down to −7.1 eV, so that isn't given as a value.", "Part of In 5p lies far down, among the s bands, which pull its lower mark down to −6.2 eV, so that isn't given as a value.", "Within 1.5 eV of the Fermi level the density of states, per eV and atom and averaged over about 0.1 eV, is highest (0.70) at −0.85 eV. It stays above half of that from −1.73 to +0.72 eV, which reaches beyond those 1.5 eV. Within 1.5 eV of the Fermi level it is lowest (0.25) at +0.90 eV.", "The remaining notes are on the crystal's structure and ground state.", "The magnetic order is undecided, since the lowest states are too close to rank with confidence. DFT often gives a metal weak moments that the real one lacks, so this one's may not be real."]}, "run_times": {"this_property": ["Our DFT code, r²SCAN single point with density of states (8 atoms, 432 k-points, 2,645-point k-mesh for the density of states, spin-polarised): 41 s on 16 vCPUs (AMD EPYC)."]}}